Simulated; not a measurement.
{"formula": "Y3AlN", "space_group": "Cmcm", "property": "magnetic ground state among collinear orders", "method": {"name": "r²SCAN", "program": "dft", "known_error": "On metals with no moment on V to Ni or in an f shell in our tests, it told rightly whether a magnet has a net moment or is an antiferromagnet in 4 of 7, gave moments to 7 of 18 that have no magnetic order, and made weak magnets' moments several times too large. Its competing phases and elements may have used any of our builds. Put on one zero, their energies agreed within 0.13 meV per atom in nine of ten, but about one magnetic run in fifty ended in another state."}, "notes": ["The moments are spins alone, and a site's is that within a sphere whose radius is about 0.4 of its atom's shortest bond.", "A label such as Y1 counts that element's sites, in the structure's order.", "r²SCAN can give a metal moments that are too large, or that the real one lacks, and can choose the wrong order."], "caution": "Some of these results are doubtful; see the notes after them.", "structure": {"cell": {"a": 3.59, "b": 12.789, "c": 9.633}, "sites": [["Y", "4c", 0, 0.0457, 0.25], ["Y", "8f", 0, 0.3764, 0.0451], ["Al", "4c", 0, 0.7426, 0.25], ["N", "4a", 0, 0, 0]], "relaxed_in": "r²SCAN", "starting_structure": "a calculated one from the Alexandria database"}, "values": {"magnetic_order": "antiferromagnetic", "kind_of_order_is_decided_in_this_method": true, "net_moment_μB_per_formula_unit": 0.0, "site_moments_μB": {"Y1": [0.08, -0.08], "Y2": [0.06, -0.06]}, "list_of_orders": [{"order": "the ground state's order", "energy_meV_per_magnetic_atom": -3.4}, {"order": "parallel spins", "energy_meV_per_magnetic_atom": 0}, {"order": "no moments", "energy_meV_per_magnetic_atom": 22}]}, "ground_state": {"method": "r²SCAN", "program": "dft", "energy_above_hull_meV_per_atom": 97}, "notes_on_the_results": {"notes": ["By their coarse meshes of k-points, the list's energies can be several meV off.", "The crystal lies 97 meV per atom above another structure of this formula, one built by analogy with a form of Dy₃AlN, in space group Pm-3m.", "Spins are parallel out to 3.59 Å, and opposed in all of the Y2–Y2 pairs at 3.80 Å and in none at 3.95 Å. The pairs that N bridges at over 140° are Y–N–Y at 4.86 Å (180°) and 4.96 Å (180°), all parallel.", "This is the lowest state found from eight collinear starts. The list's distances and energies, per Y, are from rougher runs with fewer k-points, on the structure relaxed from parallel spins. With the two compared states relaxed and with the full k-points, this state lies 4.1 meV per Y below parallel spins. Most of the moment lies outside the spheres of the atoms that count as magnetic, so these energies aren't couplings between those atoms' spins."]}}